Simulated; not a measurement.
{"formula": "Zn3ScGaO6", "space_group": "R3m", "property": "dielectric response", "method": {"name": "r²SCAN perturbation theory, at 0 K", "program": "dft", "known_error": "In our tests against measurements, in r²SCAN, electronic permittivities under 5, in transition metals' compounds, were typically 10% off (4 crystals), and static ones under 20 were 4% off (85, mostly measured at room temperature)."}, "notes": ["The indices and the reflectance, at normal incidence, hold well below the gap and above the vibrations, and the polarisability is by Clausius and Mossotti's relation. A single permittivity is a mean over directions, and the single index and the reflectance follow from the mean electronic permittivity. The principal indices are listed lowest first, and the birefringence is their spread.", "Tensors have x along a and y in the plane of a and b, and a Born tensor is that of the atom at its site's listed position, with a row for each direction of the field. An element's sites are numbered in the structure's order.", "The listed frequencies are harmonic, at Γ and transverse, with each degenerate set given once. Stability away from Γ wasn't calculated.", "The static permittivity is for a cell that keeps its shape, so it leaves out any part from a piezoelectric strain.", "The remaining notes are on the crystal's structure and ground state.", "The gap of an oxide of Zn, Cd, In or tetravalent Sn in r²SCAN is often half the real one."], "values": {"static_permittivity": 12.2, "electronic_permittivity": 4.05, "ionic_permittivity": 8.18, "refractive_index": 2.01, "principal_refractive_indices": [1.998, 2.019, 2.019], "birefringence": 0.02, "reflectance_below_the_gap": 0.113, "electronic_polarisability_Å3_per_formula_unit": 15.2, "static_permittivity_tensor": [[12.3, 0, 0], [0, 12.3, 0], [0, 0, 12.1]], "electronic_permittivity_tensor": [[4.07, 0, 0], [0, 4.07, 0], [0, 0, 3.99]], "born_charges_e": [{"site": "Zn1", "mean": 2.14, "tensor": [[2.02, 0, 0], [0, 2.02, 0], [0, 0, 2.38]]}, {"site": "Zn2", "mean": 2.11, "tensor": [[2.02, 0, 0], [0, 2.02, 0], [0, 0, 2.29]]}, {"site": "Zn3", "mean": 2.12, "tensor": [[2.09, 0, 0], [0, 2.09, 0], [0, 0, 2.19]]}, {"site": "Sc", "mean": 3.75, "tensor": [[4.24, 0, 0], [0, 4.24, 0], [0, 0, 2.76]]}, {"site": "Ga", "mean": 3.02, "tensor": [[2.84, 0, 0], [0, 2.84, 0], [0, 0, 3.38]]}, {"site": "O1", "mean": -2.11, "tensor": [[-2.26, 0, 0], [0, -2.26, 0], [0, 0, -1.8]]}, {"site": "O2", "mean": -2.07, "tensor": [[-2.08, 0, 0], [0, -2.08, 0], [0, 0, -2.07]]}, {"site": "O3", "mean": -2.06, "tensor": [[-2.0, 0, 0], [0, -2.0, 0], [0, 0, -2.19]]}, {"site": "O4", "mean": -2.07, "tensor": [[-2.0, 0, 0], [0, -2.0, 0], [0, 0, -2.2]]}, {"site": "O5", "mean": -2.42, "tensor": [[-2.44, 0, 0], [0, -2.44, 0], [0, 0, -2.38]]}, {"site": "O6", "mean": -2.4, "tensor": [[-2.42, 0, 0], [0, -2.42, 0], [0, 0, -2.37]]}], "infrared_active_frequencies_cm-1": [61, 73, 100, 145, 152, 166, 246, 300, 300, 347, 379, 400, 428, 433, 487, 561, 574, 608, 649, 655], "permittivity_that_each_adds": [0.1, 0.02, 0.0, 0.01, 0.47, 0.0, 0.15, 3.68, 0.2, 1.61, 0.04, 0.66, 0.49, 0.26, 0.23, 0.0, 0.01, 0.2, 0.03, 0.0], "other_optical_frequencies_cm-1": [], "highest_polar_longitudinal_frequency_cm-1": 676}, "structure": {"cell": {"a": 3.256, "c": 41.267}, "sites": [["Zn", "3a", 0, 0, 0], ["Zn", "3a", 0, 0, 0.1263], ["Zn", "3a", 0, 0, 0.5225], ["Sc", "3a", 0, 0, 0.2613], ["Ga", "3a", 0, 0, 0.3965], ["O", "3a", 0, 0, 0.0633], ["O", "3a", 0, 0, 0.174], ["O", "3a", 0, 0, 0.3487], ["O", "3a", 0, 0, 0.4445], ["O", "3a", 0, 0, 0.57], ["O", "3a", 0, 0, 0.9527]], "relaxed_in": "r²SCAN", "starting_structure": "a calculated one, made by putting other elements into a structure from the Materials Project or the Crystallography Open Database and relaxing it with the learned potential PET-OMat"}, "ground_state": {"method": "r²SCAN", "program": "dft", "energy_above_hull_meV_per_atom": 24, "magnetic_order": "none"}, "notes_on_the_results": {"notes": ["Of the 8.18 that the ions add to the mean permittivity, 3.68 comes from the vibration at 300 cm⁻¹ (kinetic energy 63% O and 36% Sc), 1.61 from that at 347 cm⁻¹ (59% O and 31% Ga) and 0.66 from that at 400 cm⁻¹ (85% O and 15% Zn). The lowest vibration that adds 0.1 or more is at 152 cm⁻¹ (30% Zn, 29% Ga, 27% O and 15% Sc), and adds 0.47. The polar vibrations' mean frequency, weighted by what each adds and taken over inverse squares, is 293 cm⁻¹. That leaves out those under 73 cm⁻¹, which together add only 0.10.", "The lowest optical vibration's kinetic energy is 47% Zn, 23% O, 17% Sc and 13% Ga, and the highest one's 94% O."]}, "run_times": {"this_property": ["r²SCAN DFPT Γ-point phonons, permittivity and Born charges with their ground state (11 atoms, 128 k-points, further k-points of its own for the field's response): 31 s on 16 vCPUs (AMD EPYC)."]}}